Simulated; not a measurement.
{"formula": "RbNbO3", "space_group": "Amm2", "property": "Bader charges", "method": {"name": "r²SCAN, with Bader's analysis of the density", "program": "our DFT code", "known_error": "In our tests on over 100 crystals, our DFT code's and VASP's mean charges of an element differed by 0.01 e in the median, and by about 0.3 e at most, in perchlorates, where our DFT code's match a calculation with all the electrons."}, "notes": ["Sites are numbered by element in the order of the structure's list, and are given only where an element's atoms differ by 0.05 e or more.", "A Bader charge is not an oxidation state: in a salt it's usually smaller, and in an alloy it also counts how the atoms share the space.", "Our own script averages the atoms' charges, and gives any maximum of the density on a bond between two like atoms of a non-metal or metalloid to those atoms.", "The remaining notes are on the crystal's structure and ground state.", "The measured crystal that matches it was made under high pressure, and may be only metastable at normal pressure.", "A real form can lie above another if it is made at high pressure or temperature. DFT can also misrank two forms, as r²SCAN puts rutile above anatase, and hcp Co above bcc.", "The gap in r²SCAN is typically 20 to 30% too narrow, by our tests."], "caution": "The crystal's structure or ground state is in some doubt; see the notes after the results.", "structure": {"cell": {"a": 3.981, "b": 5.865, "c": 5.907}, "sites": [["Rb", "2a", 0, 0, 0], ["Nb", "2b", 0.5, 0, 0.4781], ["O", "2a", 0, 0, 0.5239], ["O", "4e", 0.5, 0.2395, 0.2741]], "relaxed_in": "r²SCAN", "starting_structure": "a measured one from the Crystallography Open Database"}, "values": {"mean_charges_e": {"Rb": 0.84, "Nb": 2.8, "O": -1.21}, "charges_of_unlike_sites_e": {"O1": -1.25, "O2": -1.2}, "mean_basin_volumes_Å3": {"Rb": 19.6, "Nb": 9.6, "O": 13.3}}, "ground_state": {"method": "r²SCAN", "program": "our DFT code", "energy_above_hull_meV_per_atom": 28, "magnetic_order": "none"}, "notes_on_the_results": {"notes": ["The remaining notes are on the crystal's structure and ground state.", "The crystal lies 28 meV per atom above another structure of this formula, a measured one (COD 1530739) in space group P-1."]}, "run_times": {"this_property": ["Our DFT code, r²SCAN single point with Bader charges (5 atoms, 600 k-points): 10 s on 4 vCPUs (AMD EPYC)."]}}